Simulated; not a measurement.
{"formula": "Sr3Al2N4", "space_group": "Pnna", "property": "band gap under pressure", "method": {"name": "r²SCAN, from cells of slightly less and more volume with the shape and atoms relaxed, at 0 K", "program": "dft", "known_error": "In our tests of r²SCAN on nine mostly stiff crystals without moments, the gap's dE/d ln V was on average 1.0 eV from the measured one and its dE/dP 7 meV per GPa, though a soft crystal's error per GPa can be many times that."}, "notes": ["The remaining notes are on the crystal's structure and ground state.", "The gap in r²SCAN is typically 20 to 30% too narrow, by our tests."], "caution": "The crystal's structure or ground state is in some doubt; see the notes after the results.", "structure": {"cell": {"a": 5.908, "b": 9.981, "c": 9.565}, "sites": [["Sr", "4c", 0.25, 0, 0.0949], ["Sr", "8e", 0.1167, 0.1551, 0.4151], ["Al", "4c", 0.25, 0, 0.77], ["Al", "4d", 0.6697, 0.25, 0.25], ["N", "8e", 0.0205, 0.0973, 0.6703], ["N", "8e", 0.132, 0.646, 0.6283]], "relaxed_in": "r²SCAN", "starting_structure": "a calculated one from the Materials Project"}, "values": {"gap_slope_with_pressure_meV_per_GPa": 41.7, "gap_slope_with_log_volume_eV": -3.88, "least_direct_gap_slope_with_log_volume_eV": -3.89, "hydrostatic_bulk_modulus_GPa": 93.1}, "ground_state": {"method": "r²SCAN", "program": "dft", "energy_above_hull_meV_per_atom": 0, "band_gap_eV": 2.43, "magnetic_order": "none"}, "notes_on_the_results": {"notes": ["With 2% less and more volume (steps of 0.02 in ln V), and the shape and atoms relaxed, the pressure changes by +1.95 and −1.78 GPa, which is a bulk modulus of 93.1 GPa. Each 1% of volume changes a by 0.25%, b by 0.32% and c by 0.43%.", "The r²SCAN gap changes by +77 meV when squeezed and by −79 meV when stretched, so dE/d ln V is −3.88 eV and dE/dP is 41.7 meV per GPa.", "The least direct gap changes by +75 meV when squeezed and by −81 meV when stretched, so its dE/d ln V is −3.89 eV and its dE/dP is 41.8 meV per GPa.", "The remaining notes are on the crystal's structure and ground state.", "Learned potentials relaxed some other structures of this formula and put them higher, and DFT didn't calculate them, so one may still be lower."]}, "run_times": {"this_property": ["r²SCAN relaxation in a fixed cell, 6 runs (36 atoms, 72 k-points): from 21 s (3 steps) to 35 s (4 steps) on 16 vCPUs (AMD EPYC), summing to 2.7 min.", "r²SCAN single point with band energies, 3 runs (36 atoms, 16 k-points, bands at 69 k-points): 20 to 24 s each on 16 vCPUs (AMD EPYC), summing to 64 s.", "Together these used 61 vCPU-minutes."]}}